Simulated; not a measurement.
{"material": "amorphous Nd₀.₆Sc₀.₄O₁.₅ on 4H-SiC", "family": "amorphous insulators on GaN and silicon carbide", "design": {"channel": "4H-SiC", "host": "Nd", "guest": "Sc", "share": 0.4, "nitrogen": 0}, "what": "one periodic stack of amorphous Nd₀.₆Sc₀.₄O₁.₅ and 4H-SiC(0001), with two interfaces", "formula": "Nd23Sc15C120H24O69Si120", "method": "Quenched from the melt with the learned potential PET-MAD, and partly relaxed in r²SCAN (our DFT code) with the channel's inner planes held. The barriers use this stack's line-up, HSE06 edges for the channel, and dielectric-dependent PBE0 edges for the vibrating glass. The channel is two mirrored halves, whose backs are capped with hydrogen and face each other across a gap.", "check_against_measurements": {"summary": "Barriers for holes were compared with 18 photoemission values from three groups, mostly of simple oxides on GaN. A change of insulator within one group's values was 0.63 eV off, against 1.03 eV for predicting no change, but among the metal oxides alone it was hardly better than predicting no change. Barriers for electrons failed the same check (1.6 eV off, no better than no change), and oxynitrides, the interface's own dipole and the other properties are unchecked.", "properties": {"barrier for holes": {"bar": "missed, with an error in a change of 0.63 eV, where 0.5 was allowed and predicting no change gives 1.03", "least_change_taken_as_resolved": "0.65 eV"}}, "failed": {"barrier for electrons": "an error in a change of 1.63 eV, against a bar of 0.50 and 1.60 for predicting no change"}}, "known_limit": "Against 12 measured cases on GaN and SiC, ten of this method's conduction edges were within about 0.8 eV, as often high as low. MgO's was about 3 eV too low, and that of an oxide of Al and Ti 1.5 eV too high. So a change in the barrier for electrons between insulators was no better than predicting none. Where our DFT code holds a lanthanide's 4f shell in the core, it uses pslibrary's PAW files with an added f projector. That projector was set by agreement with VASP, so a repeat in VASP isn't wholly independent.", "caveats": ["The learned potential treated Nd as La. DFT has Nd with its 4f shell in the core, so the edges leave out any 4f levels.", "By our own rule, a cell is partly crystallised if its cations' strongest Bragg peak is over half a perfect crystal's. Glassy ones have 0.15 to 0.4 of it, and some lie between.", "The hybrid's gaps of these glasses can miss those of real films by about 2 eV either way. Silica's is 9.9 eV against a measured 8.9 (Afanas'ev and Stesmans, 2000), and MgO's barriers on GaN are 2.3 eV for holes and 0.1 for electrons, against a measured 1.2 and 2.8 (Supardan and colleagues, 2019)."], "quench_ps": 13.8, "partly_crystallised": false, "strongest_bragg_peak_of_the_cations": 0.466, "barriers_ev": {"electrons": 0.15, "holes": 2.021}, "r2scan_gap_at_one_k_point_ev": 1.185, "largest_force_left_ev_angstrom": 0.594, "structure_from_learned_potential": {"lattice_angstrom": [[9.228, 5.328, 0.0], [-9.228, 5.328, 0.0], [0.0, 0.0, 46.994]], "sites_fractional": [["Si", 0.998, 0.4951, 0.5847], ["Si", 0.1648, 0.8288, 0.583], ["Si", 0.9988, 0.0023, 0.5837], ["Si", 0.1662, 0.3321, 0.5853], ["Si", 0.3351, 0.664, 0.5788], ["Si", 0.328, 0.16, 0.5843], ["Si", 0.5012, 0.499, 0.585], ["Si", 0.6707, 0.831, 0.5816], ["Si", 0.4956, 0.9932, 0.5843], ["Si", 0.6624, 0.3286, 0.5846], ["Si", 0.8331, 0.6646, 0.5841], ["Si", 0.8289, 0.1618, 0.5834], ["C", 0.1641, 0.6615, 0.5696], ["C", 0.3315, 0.9956, 0.57], ["C", 0.1663, 0.167, 0.5701], ["C", 0.334, 0.4959, 0.5701], ["C", 0.5024, 0.832, 0.569], ["C", 0.4969, 0.33, 0.571], ["C", 0.6669, 0.6626, 0.5697], ["C", 0.8328, 0.9993, 0.5688], ["C", 0.6619, 0.1626, 0.5705], ["C", 0.8323, 0.4968, 0.5709], ["C", 0.9987, 0.8321, 0.5704], ["C", 0.9984, 0.3303, 0.5708], ["Si", 0.1659, 0.6655, 0.5293], ["Si", 0.3332, 0.9997, 0.5299], ["Si", 0.1666, 0.167, 0.5301], ["Si", 0.3335, 0.4988, 0.5296], ["Si", 0.5005, 0.8335, 0.529], ["Si", 0.4993, 0.3328, 0.5304], ["Si", 0.6668, 0.6655, 0.5297], ["Si", 0.8337, 0.0003, 0.5293], ["Si", 0.6655, 0.1661, 0.5301], ["Si", 0.833, 0.4993, 0.5303], ["Si", 0.9996, 0.8333, 0.53], ["Si", 0.9996, 0.3327, 0.5303], ["C", 0.1667, 0.5, 0.5163], ["C", 0.3333, 0.8333, 0.5163], ["C", 0.1667, 1.0, 0.5163], ["C", 0.3333, 0.3333, 0.5163], ["C", 0.5, 0.6667, 0.5163], ["C", 0.5, 0.1667, 0.5163], ["C", 0.6667, 0.5, 0.5163], ["C", 0.8333, 0.8333, 0.5163], ["C", 0.6667, 1.0, 0.5163], ["C", 0.8333, 0.3333, 0.5163], ["C", 0.0, 0.6667, 0.5163], ["C", 0.0, 0.1667, 0.5163], ["Si", 0.1667, 0.5, 0.476], ["Si", 0.3333, 0.8333, 0.476], ["Si", 0.1667, 1.0, 0.476], ["Si", 0.3333, 0.3333, 0.476], ["Si", 0.5, 0.6667, 0.476], ["Si", 0.5, 0.1667, 0.476], ["Si", 0.6667, 0.5, 0.476], ["Si", 0.8333, 0.8333, 0.476], ["Si", 0.6667, 1.0, 0.476], ["Si", 0.8333, 0.3333, 0.476], ["Si", 0.0, 0.6667, 0.476], ["Si", 0.0, 0.1667, 0.476], ["C", 0.1667, 0.6667, 0.4626], ["C", 0.3333, 0.0, 0.4626], ["C", 0.1667, 0.1667, 0.4626], ["C", 0.3333, 0.5, 0.4626], ["C", 0.5, 0.8333, 0.4626], ["C", 0.5, 0.3333, 0.4626], ["C", 0.6667, 0.6667, 0.4626], ["C", 0.8333, 0.0, 0.4626], ["C", 0.6667, 0.1667, 0.4626], ["C", 0.8333, 0.5, 0.4626], ["C", 0.0, 0.8333, 0.4626], ["C", 0.0, 0.3333, 0.4626], ["Si", 0.1667, 0.6667, 0.4224], ["Si", 0.3333, 0.0, 0.4224], ["Si", 0.1667, 0.1667, 0.4224], ["Si", 0.3333, 0.5, 0.4224], ["Si", 0.5, 0.8333, 0.4224], ["Si", 0.5, 0.3333, 0.4224], ["Si", 0.6667, 0.6667, 0.4224], ["Si", 0.8333, 0.0, 0.4224], ["Si", 0.6667, 0.1667, 0.4224], ["Si", 0.8333, 0.5, 0.4224], ["Si", 0.0, 0.8333, 0.4224], ["Si", 0.0, 0.3333, 0.4224], ["C", 1.0, 0.5, 0.4091], ["C", 0.1667, 0.8333, 0.4091], ["C", 0.0, 0.0, 0.4091], ["C", 0.1667, 0.3333, 0.4091], ["C", 0.3333, 0.6667, 0.4091], ["C", 0.3333, 0.1667, 0.4091], ["C", 0.5, 0.5, 0.4091], ["C", 0.6667, 0.8333, 0.4091], ["C", 0.5, 1.0, 0.4091], ["C", 0.6667, 0.3333, 0.4091], ["C", 0.8333, 0.6667, 0.4091], ["C", 0.8333, 0.1667, 0.4091], ["Si", 1.0, 0.5, 0.3688], ["Si", 0.1667, 0.8333, 0.3688], ["Si", 0.0, 0.0, 0.3688], ["Si", 0.1667, 0.3333, 0.3688], ["Si", 0.3333, 0.6667, 0.3688], ["Si", 0.3333, 0.1667, 0.3688], ["Si", 0.5, 0.5, 0.3688], ["Si", 0.6667, 0.8333, 0.3688], ["Si", 0.5, 1.0, 0.3688], ["Si", 0.6667, 0.3333, 0.3688], ["Si", 0.8333, 0.6667, 0.3688], ["Si", 0.8333, 0.1667, 0.3688], ["C", 0.1667, 0.6667, 0.3554], ["C", 0.3333, 0.0, 0.3554], ["C", 0.1667, 0.1667, 0.3554], ["C", 0.3333, 0.5, 0.3554], ["C", 0.5, 0.8333, 0.3554], ["C", 0.5, 0.3333, 0.3554], ["C", 0.6667, 0.6667, 0.3554], ["C", 0.8333, 0.0, 0.3554], ["C", 0.6667, 0.1667, 0.3554], ["C", 0.8333, 0.5, 0.3554], ["C", 0.0, 0.8333, 0.3554], ["C", 0.0, 0.3333, 0.3554], ["H", 0.1667, 0.6667, 0.3326], ["H", 0.3333, 0.0, 0.3326], ["H", 0.1667, 0.1667, 0.3326], ["H", 0.3333, 0.5, 0.3326], ["H", 0.5, 0.8333, 0.3326], ["H", 0.5, 0.3333, 0.3326], ["H", 0.6667, 0.6667, 0.3326], ["H", 0.8333, 0.0, 0.3326], ["H", 0.6667, 0.1667, 0.3326], ["H", 0.8333, 0.5, 0.3326], ["H", 0.0, 0.8333, 0.3326], ["H", 0.0, 0.3333, 0.3326], ["Si", 0.0016, 0.5017, 0.002], ["Si", 0.167, 0.8378, 0.998], ["Si", 0.0007, 0.004, 0.9993], ["Si", 0.1638, 0.3329, 0.9994], ["Si", 0.3381, 0.6675, 0.9984], ["Si", 0.3327, 0.1711, 0.9984], ["Si", 0.5011, 0.5018, 0.0011], ["Si", 0.671, 0.8343, 0.9989], ["Si", 0.5013, 0.9984, 0.9975], ["Si", 0.6643, 0.3315, 0.0006], ["Si", 0.8326, 0.6659, 0.0009], ["Si", 0.8328, 0.169, 0.0], ["C", 0.1707, 0.6712, 0.012], ["C", 0.3346, 0.0024, 0.0113], ["C", 0.1666, 0.1684, 0.0131], ["C", 0.332, 0.5, 0.0127], ["C", 0.5021, 0.8334, 0.012], ["C", 0.4998, 0.334, 0.0134], ["C", 0.6677, 0.668, 0.014], ["C", 0.8344, 0.0026, 0.0129], ["C", 0.6647, 0.1651, 0.0129], ["C", 0.8327, 0.4988, 0.0138], ["C", 0.0007, 0.8356, 0.0124], ["C", 0.9998, 0.3343, 0.0139], ["Si", 0.1682, 0.6682, 0.0531], ["Si", 0.3336, 0.0004, 0.0526], ["Si", 0.1667, 0.1669, 0.0533], ["Si", 0.3328, 0.5001, 0.0533], ["Si", 0.5003, 0.8333, 0.0529], ["Si", 0.4997, 0.3331, 0.0536], ["Si", 0.6668, 0.6672, 0.0538], ["Si", 0.8334, 0.0004, 0.0533], ["Si", 0.6658, 0.1658, 0.0533], ["Si", 0.8329, 0.4995, 0.054], ["Si", 0.0006, 0.8342, 0.0532], ["Si", 1.0, 0.3331, 0.0539], ["C", 0.1667, 0.5, 0.0669], ["C", 0.3333, 0.8333, 0.0669], ["C", 0.1667, 1.0, 0.0669], ["C", 0.3333, 0.3333, 0.0669], ["C", 0.5, 0.6667, 0.0669], ["C", 0.5, 0.1667, 0.0669], ["C", 0.6667, 0.5, 0.0669], ["C", 0.8333, 0.8333, 0.0669], ["C", 0.6667, 1.0, 0.0669], ["C", 0.8333, 0.3333, 0.0669], ["C", 0.0, 0.6667, 0.0669], ["C", 0.0, 0.1667, 0.0669], ["Si", 0.1667, 0.5, 0.1072], ["Si", 0.3333, 0.8333, 0.1072], ["Si", 0.1667, 1.0, 0.1072], ["Si", 0.3333, 0.3333, 0.1072], ["Si", 0.5, 0.6667, 0.1072], ["Si", 0.5, 0.1667, 0.1072], ["Si", 0.6667, 0.5, 0.1072], ["Si", 0.8333, 0.8333, 0.1072], ["Si", 0.6667, 1.0, 0.1072], ["Si", 0.8333, 0.3333, 0.1072], ["Si", 0.0, 0.6667, 0.1072], ["Si", 0.0, 0.1667, 0.1072], ["C", 0.1667, 0.6667, 0.1206], ["C", 0.3333, 0.0, 0.1206], ["C", 0.1667, 0.1667, 0.1206], ["C", 0.3333, 0.5, 0.1206], ["C", 0.5, 0.8333, 0.1206], ["C", 0.5, 0.3333, 0.1206], ["C", 0.6667, 0.6667, 0.1206], ["C", 0.8333, 0.0, 0.1206], ["C", 0.6667, 0.1667, 0.1206], ["C", 0.8333, 0.5, 0.1206], ["C", 0.0, 0.8333, 0.1206], ["C", 0.0, 0.3333, 0.1206], ["Si", 0.1667, 0.6667, 0.1607], ["Si", 0.3333, 0.0, 0.1607], ["Si", 0.1667, 0.1667, 0.1607], ["Si", 0.3333, 0.5, 0.1607], ["Si", 0.5, 0.8333, 0.1607], ["Si", 0.5, 0.3333, 0.1607], ["Si", 0.6667, 0.6667, 0.1607], ["Si", 0.8333, 0.0, 0.1607], ["Si", 0.6667, 0.1667, 0.1607], ["Si", 0.8333, 0.5, 0.1607], ["Si", 0.0, 0.8333, 0.1607], ["Si", 0.0, 0.3333, 0.1607], ["C", 1.0, 0.5, 0.174], ["C", 0.1667, 0.8333, 0.174], ["C", 0.0, 0.0, 0.174], ["C", 0.1667, 0.3333, 0.174], ["C", 0.3333, 0.6667, 0.174], ["C", 0.3333, 0.1667, 0.174], ["C", 0.5, 0.5, 0.174], ["C", 0.6667, 0.8333, 0.174], ["C", 0.5, 1.0, 0.174], ["C", 0.6667, 0.3333, 0.174], ["C", 0.8333, 0.6667, 0.174], ["C", 0.8333, 0.1667, 0.174], ["Si", 1.0, 0.5, 0.2143], ["Si", 0.1667, 0.8333, 0.2143], ["Si", 0.0, 0.0, 0.2143], ["Si", 0.1667, 0.3333, 0.2143], ["Si", 0.3333, 0.6667, 0.2143], ["Si", 0.3333, 0.1667, 0.2143], ["Si", 0.5, 0.5, 0.2143], ["Si", 0.6667, 0.8333, 0.2143], ["Si", 0.5, 1.0, 0.2143], ["Si", 0.6667, 0.3333, 0.2143], ["Si", 0.8333, 0.6667, 0.2143], ["Si", 0.8333, 0.1667, 0.2143], ["C", 0.1667, 0.6667, 0.2277], ["C", 0.3333, 0.0, 0.2277], ["C", 0.1667, 0.1667, 0.2277], ["C", 0.3333, 0.5, 0.2277], ["C", 0.5, 0.8333, 0.2277], ["C", 0.5, 0.3333, 0.2277], ["C", 0.6667, 0.6667, 0.2277], ["C", 0.8333, 0.0, 0.2277], ["C", 0.6667, 0.1667, 0.2277], ["C", 0.8333, 0.5, 0.2277], ["C", 0.0, 0.8333, 0.2277], ["C", 0.0, 0.3333, 0.2277], ["H", 0.1667, 0.6667, 0.2505], ["H", 0.3333, 0.0, 0.2505], ["H", 0.1667, 0.1667, 0.2505], ["H", 0.3333, 0.5, 0.2505], ["H", 0.5, 0.8333, 0.2505], ["H", 0.5, 0.3333, 0.2505], ["H", 0.6667, 0.6667, 0.2505], ["H", 0.8333, 0.0, 0.2505], ["H", 0.6667, 0.1667, 0.2505], ["H", 0.8333, 0.5, 0.2505], ["H", 0.0, 0.8333, 0.2505], ["H", 0.0, 0.3333, 0.2505], ["O", 0.2412, 0.5502, 0.6846], ["Sc", 0.8169, 0.4815, 0.6436], ["Nd", 0.8066, 0.2095, 0.7952], ["Nd", 0.4336, 0.289, 0.656], ["O", 0.8039, 0.2724, 0.7413], ["Nd", 0.6778, 0.4083, 0.8771], ["O", 0.504, 0.5043, 0.9664], ["O", 0.6164, 0.2122, 0.8226], ["O", 0.36, 0.5602, 0.8897], ["O", 0.9174, 0.2859, 0.9124], ["O", 0.0315, 0.2364, 0.7067], ["O", 0.4012, 0.693, 0.8055], ["O", 0.2343, 0.0896, 0.6847], ["O", 0.8161, 0.1489, 0.6179], ["Sc", 0.505, 0.3045, 0.8097], ["O", 0.9633, 0.8305, 0.8802], ["O", 0.6806, 0.8308, 0.6161], ["O", 0.5267, 0.1699, 0.6853], ["Sc", 0.6513, 0.97, 0.6414], ["Nd", 0.789, 0.8598, 0.7808], ["O", 0.6185, 0.1755, 0.8903], ["O", 0.1277, 0.617, 0.9051], ["O", 0.8754, 0.1816, 0.8549], ["O", 0.1929, 0.3282, 0.7605], ["Nd", 0.4091, 0.8392, 0.7641], ["O", 0.6115, 0.7012, 0.725], ["Nd", 0.2659, 0.6868, 0.6439], ["Nd", 0.7664, 0.0584, 0.7191], ["O", 0.0014, 0.4317, 0.7838], ["O", 0.8318, 0.9889, 0.9128], ["O", 0.0002, 0.0122, 0.9642], ["O", 0.3327, 0.1839, 0.9639], ["Nd", 0.0823, 0.9181, 0.6506], ["O", 0.8393, 0.1862, 0.9651], ["O", 0.0058, 0.5053, 0.9665], ["O", 0.2864, 0.9829, 0.7458], ["Nd", 0.0856, 0.446, 0.7279], ["Nd", 0.1297, 0.7694, 0.868], ["O", 0.9452, 0.0876, 0.803], ["O", 0.5114, 0.3453, 0.9128], ["O", 0.3176, 0.1444, 0.6186], ["Sc", 0.8111, 0.7509, 0.7125], ["O", 0.7793, 0.079, 0.6725], ["Nd", 0.1022, 0.4078, 0.8756], ["Nd", 0.9901, 0.2792, 0.6553], ["O", 0.1504, 0.3254, 0.9645], ["O", 0.4873, 0.9017, 0.7157], ["Nd", 0.4906, 0.9997, 0.8519], ["Sc", 0.1967, 0.9348, 0.7898], ["Nd", 0.5591, 0.7899, 0.9236], ["Sc", 0.3606, 0.9909, 0.7017], ["Sc", 0.1773, 0.5688, 0.8075], ["O", 0.163, 0.8122, 0.6172], ["Sc", 0.4398, 0.7022, 0.7021], ["Nd", 0.8744, 0.9486, 0.8543], ["Nd", 0.4829, 0.6188, 0.8455], ["O", 0.6813, 0.8319, 0.9645], ["Sc", 0.9863, 0.1637, 0.9383], ["O", 0.2808, 0.9184, 0.827], ["Nd", 0.1723, 0.1397, 0.7279], ["O", 0.529, 0.7585, 0.6623], ["O", 0.3302, 0.6209, 0.7408], ["O", 0.6715, 0.9883, 0.7717], ["O", 0.3392, 0.6637, 0.9624], ["O", 0.5221, 0.419, 0.8436], ["O", 0.3392, 0.9321, 0.8914], ["O", 0.9989, 0.4976, 0.62], ["O", 0.8527, 0.61, 0.7332], ["O", 0.8135, 0.4953, 0.9169], ["O", 0.1712, 0.3469, 0.6196], ["Nd", 0.6863, 0.3668, 0.7116], ["O", 0.8288, 0.6604, 0.6195], ["O", 0.43, 0.3445, 0.7211], ["O", 0.1644, 0.7248, 0.7812], ["O", 0.5082, 0.5094, 0.6198], ["O", 0.2918, 0.1723, 0.7966], ["O", 0.6681, 0.6589, 0.9144], ["O", 0.9084, 0.9394, 0.7341], ["O", 0.5049, 0.994, 0.9626], ["O", 0.2165, 0.4107, 0.8273], ["O", 0.6213, 0.8981, 0.8728], ["Sc", 0.8454, 0.3623, 0.9423], ["O", 0.1342, 0.2292, 0.9061], ["Nd", 0.9141, 0.8261, 0.9293], ["Sc", 0.6597, 0.5031, 0.9418], ["O", 0.6292, 0.4562, 0.7819], ["O", 0.8264, 0.655, 0.9663], ["O", 0.0617, 0.5593, 0.8416], ["O", 0.8451, 0.8011, 0.6724], ["Nd", 0.3328, 0.3991, 0.9283], ["Nd", 0.4534, 0.4926, 0.7547], ["Nd", 0.4255, 0.0981, 0.9294], ["O", 0.7172, 0.7713, 0.8266], ["O", 0.998, 0.0114, 0.6177], ["O", 0.6655, 0.3323, 0.965], ["O", 0.1615, 0.8343, 0.9622], ["Nd", 0.9028, 0.592, 0.7794], ["O", 0.49, 0.9675, 0.6187], ["Sc", 0.1538, 0.2482, 0.7997], ["O", 0.2414, 0.8332, 0.6749], ["Sc", 0.1686, 0.6662, 0.9445], ["Sc", 0.7691, 0.1149, 0.8904], ["Sc", 0.6671, 0.6771, 0.646], ["O", 0.6642, 0.5008, 0.6688], ["O", 0.6605, 0.3302, 0.6196], ["O", 0.8816, 0.4123, 0.6772], ["O", 0.986, 0.8329, 0.7936]]}, "structure_after_r2scan": {"lattice_angstrom": [[9.228, 5.328, 0.0], [-9.228, 5.328, 0.0], [0.0, 0.0, 46.994]], "sites_fractional": [["Si", 0.9995, 0.4942, 0.5845], ["Si", 0.166, 0.8305, 0.5835], ["Si", 0.9998, 0.0019, 0.584], ["Si", 0.1648, 0.3305, 0.586], ["Si", 0.3348, 0.6635, 0.5743], ["Si", 0.3287, 0.161, 0.5849], ["Si", 0.5037, 0.5005, 0.5856], ["Si", 0.6728, 0.8321, 0.5821], ["Si", 0.4956, 0.9932, 0.5848], ["Si", 0.6622, 0.3286, 0.5847], ["Si", 0.835, 0.6669, 0.5837], ["Si", 0.8303, 0.1626, 0.5838], ["C", 0.1657, 0.6626, 0.5699], ["C", 0.3325, 0.9965, 0.5705], ["C", 0.1671, 0.1672, 0.5705], ["C", 0.3342, 0.4959, 0.5709], ["C", 0.5025, 0.8316, 0.5694], ["C", 0.4973, 0.3309, 0.5714], ["C", 0.6676, 0.6638, 0.5698], ["C", 0.8337, 0.9999, 0.5692], ["C", 0.6624, 0.1622, 0.571], ["C", 0.8333, 0.4973, 0.5711], ["C", 0.0007, 0.8328, 0.5703], ["C", 0.999, 0.3299, 0.5707], ["Si", 0.1655, 0.6658, 0.5288], ["Si", 0.3334, 0.0003, 0.5302], ["Si", 0.1664, 0.1668, 0.5304], ["Si", 0.3335, 0.498, 0.5292], ["Si", 0.5012, 0.8341, 0.5287], ["Si", 0.4996, 0.3329, 0.5306], ["Si", 0.6673, 0.6657, 0.5298], ["Si", 0.8341, 0.0003, 0.5296], ["Si", 0.6653, 0.166, 0.5304], ["Si", 0.8329, 0.4988, 0.5304], ["Si", 0.0002, 0.8339, 0.5301], ["Si", 0.9992, 0.3318, 0.5303], ["C", 0.1667, 0.5, 0.5163], ["C", 0.3333, 0.8333, 0.5163], ["C", 0.1667, 1.0, 0.5163], ["C", 0.3333, 0.3333, 0.5163], ["C", 0.5, 0.6667, 0.5163], ["C", 0.5, 0.1667, 0.5163], ["C", 0.6667, 0.5, 0.5163], ["C", 0.8333, 0.8333, 0.5163], ["C", 0.6667, 1.0, 0.5163], ["C", 0.8333, 0.3333, 0.5163], ["C", 0.0, 0.6667, 0.5163], ["C", 0.0, 0.1667, 0.5163], ["Si", 0.1667, 0.5, 0.476], ["Si", 0.3333, 0.8333, 0.476], ["Si", 0.1667, 1.0, 0.476], ["Si", 0.3333, 0.3333, 0.476], ["Si", 0.5, 0.6667, 0.476], ["Si", 0.5, 0.1667, 0.476], ["Si", 0.6667, 0.5, 0.476], ["Si", 0.8333, 0.8333, 0.476], ["Si", 0.6667, 1.0, 0.476], ["Si", 0.8333, 0.3333, 0.476], ["Si", 0.0, 0.6667, 0.476], ["Si", 0.0, 0.1667, 0.476], ["C", 0.1667, 0.6667, 0.4626], ["C", 0.3333, 0.0, 0.4626], ["C", 0.1667, 0.1667, 0.4626], ["C", 0.3333, 0.5, 0.4626], ["C", 0.5, 0.8333, 0.4626], ["C", 0.5, 0.3333, 0.4626], ["C", 0.6667, 0.6667, 0.4626], ["C", 0.8333, 0.0, 0.4626], ["C", 0.6667, 0.1667, 0.4626], ["C", 0.8333, 0.5, 0.4626], ["C", 0.0, 0.8333, 0.4626], ["C", 0.0, 0.3333, 0.4626], ["Si", 0.1667, 0.6667, 0.4224], ["Si", 0.3333, 0.0, 0.4224], ["Si", 0.1667, 0.1667, 0.4224], ["Si", 0.3333, 0.5, 0.4224], ["Si", 0.5, 0.8333, 0.4224], ["Si", 0.5, 0.3333, 0.4224], ["Si", 0.6667, 0.6667, 0.4224], ["Si", 0.8333, 0.0, 0.4224], ["Si", 0.6667, 0.1667, 0.4224], ["Si", 0.8333, 0.5, 0.4224], ["Si", 0.0, 0.8333, 0.4224], ["Si", 0.0, 0.3333, 0.4224], ["C", 1.0, 0.5, 0.4091], ["C", 0.1667, 0.8333, 0.4091], ["C", 0.0, 0.0, 0.4091], ["C", 0.1667, 0.3333, 0.4091], ["C", 0.3333, 0.6667, 0.4091], ["C", 0.3333, 0.1667, 0.4091], ["C", 0.5, 0.5, 0.4091], ["C", 0.6667, 0.8333, 0.4091], ["C", 0.5, 1.0, 0.4091], ["C", 0.6667, 0.3333, 0.4091], ["C", 0.8333, 0.6667, 0.4091], ["C", 0.8333, 0.1667, 0.4091], ["Si", 1.0, 0.5, 0.3688], ["Si", 0.1667, 0.8333, 0.3688], ["Si", 0.0, 0.0, 0.3688], ["Si", 0.1667, 0.3333, 0.3688], ["Si", 0.3333, 0.6667, 0.3688], ["Si", 0.3333, 0.1667, 0.3688], ["Si", 0.5, 0.5, 0.3688], ["Si", 0.6667, 0.8333, 0.3688], ["Si", 0.5, 1.0, 0.3688], ["Si", 0.6667, 0.3333, 0.3688], ["Si", 0.8333, 0.6667, 0.3688], ["Si", 0.8333, 0.1667, 0.3688], ["C", 0.1667, 0.6667, 0.3554], ["C", 0.3333, 0.0, 0.3554], ["C", 0.1667, 0.1667, 0.3554], ["C", 0.3333, 0.5, 0.3554], ["C", 0.5, 0.8333, 0.3554], ["C", 0.5, 0.3333, 0.3554], ["C", 0.6667, 0.6667, 0.3554], ["C", 0.8333, 0.0, 0.3554], ["C", 0.6667, 0.1667, 0.3554], ["C", 0.8333, 0.5, 0.3554], ["C", 0.0, 0.8333, 0.3554], ["C", 0.0, 0.3333, 0.3554], ["H", 0.1667, 0.6667, 0.3326], ["H", 0.3333, 0.0, 0.3326], ["H", 0.1667, 0.1667, 0.3326], ["H", 0.3333, 0.5, 0.3326], ["H", 0.5, 0.8333, 0.3326], ["H", 0.5, 0.3333, 0.3326], ["H", 0.6667, 0.6667, 0.3326], ["H", 0.8333, 0.0, 0.3326], ["H", 0.6667, 0.1667, 0.3326], ["H", 0.8333, 0.5, 0.3326], ["H", 0.0, 0.8333, 0.3326], ["H", 0.0, 0.3333, 0.3326], ["Si", 0.004, 0.505, 0.0018], ["Si", 0.1679, 0.8397, 0.9982], ["Si", 0.9998, 0.0051, 0.999], ["Si", 0.1633, 0.3333, 0.9995], ["Si", 0.3382, 0.6678, 0.9986], ["Si", 0.3326, 0.1713, 0.9989], ["Si", 0.4998, 0.5008, 0.0009], ["Si", 0.6705, 0.8349, 0.9986], ["Si", 0.5016, 0.9993, 0.9979], ["Si", 0.6674, 0.3337, 0.9998], ["Si", 0.8309, 0.664, 0.0002], ["Si", 0.8339, 0.1739, 0.9995], ["C", 0.1723, 0.6734, 0.0123], ["C", 0.3352, 0.0033, 0.0117], ["C", 0.1661, 0.1685, 0.0131], ["C", 0.3318, 0.5002, 0.0127], ["C", 0.5023, 0.834, 0.012], ["C", 0.5013, 0.3345, 0.0132], ["C", 0.6673, 0.668, 0.0135], ["C", 0.8338, 0.0046, 0.0124], ["C", 0.6649, 0.1666, 0.0126], ["C", 0.8342, 0.5002, 0.0137], ["C", 0.9992, 0.8354, 0.0117], ["C", 0.0009, 0.3369, 0.0139], ["Si", 0.1685, 0.6685, 0.0532], ["Si", 0.3337, 0.0005, 0.0527], ["Si", 0.1664, 0.1669, 0.0532], ["Si", 0.3327, 0.5, 0.0533], ["Si", 0.5004, 0.8333, 0.0528], ["Si", 0.5002, 0.3331, 0.0534], ["Si", 0.6668, 0.6671, 0.0535], ["Si", 0.8333, 0.0009, 0.053], ["Si", 0.6659, 0.1662, 0.0531], ["Si", 0.8329, 0.4996, 0.0537], ["Si", 1.0, 0.8339, 0.0529], ["Si", 0.0001, 0.3335, 0.0537], ["C", 0.1667, 0.5, 0.0669], ["C", 0.3333, 0.8333, 0.0669], ["C", 0.1667, 1.0, 0.0669], ["C", 0.3333, 0.3333, 0.0669], ["C", 0.5, 0.6667, 0.0669], ["C", 0.5, 0.1667, 0.0669], ["C", 0.6667, 0.5, 0.0669], ["C", 0.8333, 0.8333, 0.0669], ["C", 0.6667, 1.0, 0.0669], ["C", 0.8333, 0.3333, 0.0669], ["C", 0.0, 0.6667, 0.0669], ["C", 0.0, 0.1667, 0.0669], ["Si", 0.1667, 0.5, 0.1072], ["Si", 0.3333, 0.8333, 0.1072], ["Si", 0.1667, 1.0, 0.1072], ["Si", 0.3333, 0.3333, 0.1072], ["Si", 0.5, 0.6667, 0.1072], ["Si", 0.5, 0.1667, 0.1072], ["Si", 0.6667, 0.5, 0.1072], ["Si", 0.8333, 0.8333, 0.1072], ["Si", 0.6667, 1.0, 0.1072], ["Si", 0.8333, 0.3333, 0.1072], ["Si", 0.0, 0.6667, 0.1072], ["Si", 0.0, 0.1667, 0.1072], ["C", 0.1667, 0.6667, 0.1206], ["C", 0.3333, 0.0, 0.1206], ["C", 0.1667, 0.1667, 0.1206], ["C", 0.3333, 0.5, 0.1206], ["C", 0.5, 0.8333, 0.1206], ["C", 0.5, 0.3333, 0.1206], ["C", 0.6667, 0.6667, 0.1206], ["C", 0.8333, 0.0, 0.1206], ["C", 0.6667, 0.1667, 0.1206], ["C", 0.8333, 0.5, 0.1206], ["C", 0.0, 0.8333, 0.1206], ["C", 0.0, 0.3333, 0.1206], ["Si", 0.1667, 0.6667, 0.1607], ["Si", 0.3333, 0.0, 0.1607], ["Si", 0.1667, 0.1667, 0.1607], ["Si", 0.3333, 0.5, 0.1607], ["Si", 0.5, 0.8333, 0.1607], ["Si", 0.5, 0.3333, 0.1607], ["Si", 0.6667, 0.6667, 0.1607], ["Si", 0.8333, 0.0, 0.1607], ["Si", 0.6667, 0.1667, 0.1607], ["Si", 0.8333, 0.5, 0.1607], ["Si", 0.0, 0.8333, 0.1607], ["Si", 0.0, 0.3333, 0.1607], ["C", 1.0, 0.5, 0.174], ["C", 0.1667, 0.8333, 0.174], ["C", 0.0, 0.0, 0.174], ["C", 0.1667, 0.3333, 0.174], ["C", 0.3333, 0.6667, 0.174], ["C", 0.3333, 0.1667, 0.174], ["C", 0.5, 0.5, 0.174], ["C", 0.6667, 0.8333, 0.174], ["C", 0.5, 1.0, 0.174], ["C", 0.6667, 0.3333, 0.174], ["C", 0.8333, 0.6667, 0.174], ["C", 0.8333, 0.1667, 0.174], ["Si", 1.0, 0.5, 0.2143], ["Si", 0.1667, 0.8333, 0.2143], ["Si", 0.0, 0.0, 0.2143], ["Si", 0.1667, 0.3333, 0.2143], ["Si", 0.3333, 0.6667, 0.2143], ["Si", 0.3333, 0.1667, 0.2143], ["Si", 0.5, 0.5, 0.2143], ["Si", 0.6667, 0.8333, 0.2143], ["Si", 0.5, 1.0, 0.2143], ["Si", 0.6667, 0.3333, 0.2143], ["Si", 0.8333, 0.6667, 0.2143], ["Si", 0.8333, 0.1667, 0.2143], ["C", 0.1667, 0.6667, 0.2277], ["C", 0.3333, 0.0, 0.2277], ["C", 0.1667, 0.1667, 0.2277], ["C", 0.3333, 0.5, 0.2277], ["C", 0.5, 0.8333, 0.2277], ["C", 0.5, 0.3333, 0.2277], ["C", 0.6667, 0.6667, 0.2277], ["C", 0.8333, 0.0, 0.2277], ["C", 0.6667, 0.1667, 0.2277], ["C", 0.8333, 0.5, 0.2277], ["C", 0.0, 0.8333, 0.2277], ["C", 0.0, 0.3333, 0.2277], ["H", 0.1667, 0.6667, 0.2505], ["H", 0.3333, 0.0, 0.2505], ["H", 0.1667, 0.1667, 0.2505], ["H", 0.3333, 0.5, 0.2505], ["H", 0.5, 0.8333, 0.2505], ["H", 0.5, 0.3333, 0.2505], ["H", 0.6667, 0.6667, 0.2505], ["H", 0.8333, 0.0, 0.2505], ["H", 0.6667, 0.1667, 0.2505], ["H", 0.8333, 0.5, 0.2505], ["H", 0.0, 0.8333, 0.2505], ["H", 0.0, 0.3333, 0.2505], ["O", 0.2568, 0.5796, 0.6879], ["Sc", 0.826, 0.4914, 0.6407], ["Nd", 0.8065, 0.2084, 0.807], ["Nd", 0.4496, 0.2985, 0.6552], ["O", 0.8522, 0.3258, 0.7354], ["Nd", 0.6268, 0.3588, 0.8773], ["O", 0.4968, 0.4977, 0.9663], ["O", 0.584, 0.1842, 0.8278], ["O", 0.3422, 0.5574, 0.8919], ["O", 0.8948, 0.2741, 0.9108], ["O", 0.0537, 0.2525, 0.7052], ["O", 0.3916, 0.7438, 0.818], ["O", 0.25, 0.1062, 0.6834], ["O", 0.8201, 0.1544, 0.6185], ["Sc", 0.4958, 0.294, 0.8103], ["O", 0.9452, 0.8343, 0.8846], ["O", 0.6811, 0.8349, 0.6166], ["O", 0.5476, 0.1916, 0.6842], ["Sc", 0.6609, 0.9796, 0.6426], ["Nd", 0.7965, 0.8848, 0.7817], ["O", 0.5709, 0.1299, 0.8911], ["O", 0.0744, 0.565, 0.9105], ["O", 0.8575, 0.1707, 0.8549], ["O", 0.2184, 0.3433, 0.7607], ["Nd", 0.4145, 0.8691, 0.764], ["O", 0.6297, 0.7215, 0.727], ["Nd", 0.2857, 0.7101, 0.6459], ["Nd", 0.7937, 0.0966, 0.7214], ["O", 0.9867, 0.4299, 0.7907], ["O", 0.8071, 0.9855, 0.9135], ["O", 0.9955, 0.0136, 0.9638], ["O", 0.3289, 0.1799, 0.9644], ["Nd", 0.1015, 0.9344, 0.6501], ["O", 0.8433, 0.2011, 0.9649], ["O", 0.0156, 0.5199, 0.9667], ["O", 0.3089, 0.0053, 0.7422], ["Nd", 0.1144, 0.458, 0.7281], ["Nd", 0.0855, 0.7373, 0.8766], ["O", 0.9541, 0.0966, 0.8055], ["O", 0.4818, 0.3204, 0.9141], ["O", 0.3188, 0.1458, 0.6194], ["Sc", 0.8303, 0.7818, 0.7133], ["O", 0.788, 0.0877, 0.6744], ["Nd", 0.0909, 0.3994, 0.8779], ["Nd", 0.9909, 0.2899, 0.6551], ["O", 0.148, 0.3256, 0.9645], ["O", 0.5106, 0.9277, 0.7177], ["Nd", 0.4433, 0.9513, 0.8542], ["Sc", 0.1651, 0.9187, 0.7994], ["Nd", 0.5384, 0.7867, 0.9246], ["Sc", 0.3823, 0.0142, 0.7011], ["Sc", 0.1732, 0.5875, 0.8123], ["O", 0.1647, 0.8112, 0.6178], ["Sc", 0.4597, 0.728, 0.7047], ["Nd", 0.8481, 0.9337, 0.8566], ["Nd", 0.4737, 0.6206, 0.8477], ["O", 0.6796, 0.831, 0.9641], ["Sc", 0.9766, 0.1655, 0.9388], ["O", 0.2192, 0.8963, 0.8382], ["Nd", 0.1943, 0.1572, 0.7267], ["O", 0.5367, 0.7716, 0.6637], ["O", 0.3553, 0.6481, 0.7451], ["O", 0.6778, 0.0179, 0.7746], ["O", 0.3403, 0.6646, 0.9623], ["O", 0.5161, 0.4207, 0.8422], ["O", 0.3061, 0.8667, 0.9006], ["O", 0.0055, 0.4987, 0.6196], ["O", 0.8484, 0.6252, 0.7325], ["O", 0.7876, 0.4865, 0.9117], ["O", 0.1699, 0.3467, 0.6202], ["Nd", 0.7181, 0.3961, 0.7072], ["O", 0.8326, 0.6668, 0.6189], ["O", 0.4396, 0.3632, 0.7176], ["O", 0.1674, 0.7413, 0.7834], ["O", 0.512, 0.513, 0.6204], ["O", 0.2787, 0.1601, 0.7999], ["O", 0.6367, 0.648, 0.9162], ["O", 0.9248, 0.9696, 0.7362], ["O", 0.502, 0.9917, 0.9628], ["O", 0.2274, 0.4301, 0.827], ["O", 0.6023, 0.8791, 0.8734], ["Sc", 0.8644, 0.3919, 0.9391], ["O", 0.1229, 0.2336, 0.9067], ["Nd", 0.874, 0.8233, 0.932], ["Sc", 0.646, 0.4911, 0.9406], ["O", 0.6272, 0.4403, 0.7817], ["O", 0.8191, 0.6457, 0.9653], ["O", 0.055, 0.5569, 0.8466], ["O", 0.8647, 0.8123, 0.6724], ["Nd", 0.3254, 0.3974, 0.9294], ["Nd", 0.4785, 0.5049, 0.7524], ["Nd", 0.4003, 0.0739, 0.9321], ["O", 0.6985, 0.7759, 0.825], ["O", 0.9982, 0.0074, 0.618], ["O", 0.6765, 0.3405, 0.9642], ["O", 0.1688, 0.8421, 0.9624], ["Nd", 0.8933, 0.5816, 0.7767], ["O", 0.4898, 0.9601, 0.6192], ["Sc", 0.1619, 0.2622, 0.8], ["O", 0.2598, 0.8525, 0.6747], ["Sc", 0.1792, 0.6795, 0.9433], ["Sc", 0.7438, 0.104, 0.8908], ["Sc", 0.6815, 0.6875, 0.6461], ["O", 0.6765, 0.5116, 0.6671], ["O", 0.6598, 0.3315, 0.6197], ["O", 0.8966, 0.4305, 0.6742], ["O", 0.9569, 0.8087, 0.7953]]}, "definitions": "The barrier for holes is the channel's valence edge less the insulator's, and that for electrons is the insulator's conduction edge less the channel's. By our own rule, the glass's valence edge passes over one filled level for every 20 anions, which in oxides usually puts it 0.2 to 0.7 eV under the highest, and with nitrogen can put it further. Its conduction edge passes over up to as many empty levels that are spread over fewer than ten atoms.", "run_times": ["r²SCAN and HSE06 on the channel's crystal in our DFT code (8 atoms): 8 s on 16 vCPUs (Intel Xeon).", "melt, quench and vibrations of the glass with PET-MAD, 6 runs (100 atoms): 854 to 1,808 s each on 4 vCPUs (AMD EPYC, Intel Xeon).", "r²SCAN relaxation of the glass in our DFT code, 6 runs (100 atoms): 264 to 701 s each on 16 vCPUs (AMD EPYC, Intel Xeon).", "levels of the glass in our DFT code, once with HSE06 and twice with dielectric-dependent PBE0, 6 runs (100 atoms): 231 to 474 s each on 16 vCPUs (AMD EPYC, Intel Xeon).", "melt and quench of the insulator on the channel with PET-MAD, 10 runs (275 atoms): 754 to 4,986 s each on 16 vCPUs (AMD EPYC, Intel Xeon).", "r²SCAN relaxation of the stack in our DFT code, 10 runs (371 atoms): 276 to 831 s each on 16 vCPUs (AMD EPYC, Intel Xeon)."]}